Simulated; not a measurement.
{"formula": "Sr2(VO)3(SeO3)5", "space_group": "Pnma", "property": "cell", "units": {"volume": "Å³ per atom", "a": "Å", "b": "Å", "c": "Å"}, "notes": ["A calculated cell leaves out zero-point and thermal expansion, unless its method names them.", "The starting structure is a measured one from the Crystallography Open Database, with 112 atoms in the primitive cell.", "The ground states with a U are in r²SCAN+U (U = 1 eV on V) and PBE+U (U = 2.4 eV on V).", "Each ground state has the lowest of a few collinear magnetic orders, which needn't be the real crystal's.", "A method without structure_from relaxed the crystal itself. Its time sums all of its runs on this crystal, with any search of magnetic orders. A method with structure_from starts from that ground state, whose runs its time leaves out, and so does one with relaxed_again_from, which then relaxes the crystal by its own method. Runs on elements and free atoms, which many crystals share, are mostly left out too. Machines differ, so like runs' times can differ severalfold. K-points are counted before symmetry."], "calculated": {"the local density approximation": [{"method": "LDA", "program": "our DFT code", "values": {"volume": 13.33, "a": 16.032, "b": 10.468, "c": 8.895}, "magnetic_order": "antiferromagnetic", "vCPU_hours": 34, "longest_run": "Our DFT code, LDA single point with band energies (112 atoms, 36 k-points, bands at 73 k-points, spin-polarised): 23 min on 16 vCPUs (Intel Xeon)"}], "GGAs": [{"method": "BLYP", "program": "our DFT code", "values": {"volume": 16.02, "a": 17.651, "b": 10.916, "c": 9.31}, "magnetic_order": "antiferromagnetic", "vCPU_hours": 17, "longest_run": "Our DFT code, BLYP single point with band energies (112 atoms, 24 k-points, bands at 45 k-points, spin-polarised): 10 min on 16 vCPUs (Intel Xeon)"}, {"method": "PBE", "program": "our DFT code", "values": {"volume": 15.29, "a": 17.237, "b": 10.795, "c": 9.201}, "magnetic_order": "antiferromagnetic", "vCPU_hours": 19, "longest_run": "Our DFT code, PBE single point with band energies (112 atoms, 24 k-points, bands at 35 k-points, spin-polarised): 14 min on 16 vCPUs (AMD EPYC)"}, {"method": "PBEsol", "program": "our DFT code", "values": {"volume": 14.21, "a": 16.568, "b": 10.626, "c": 9.04}, "magnetic_order": "antiferromagnetic", "vCPU_hours": 20, "longest_run": "Our DFT code, PBEsol single point with band energies (112 atoms, 24 k-points, bands at 40 k-points, spin-polarised): 8.6 min on 16 vCPUs (AMD EPYC)"}, {"method": "revPBE", "program": "our DFT code", "caution": "Some of these results are doubtful; see the notes after them.", "values": {"volume": 16.37, "a": 17.815, "b": 10.986, "c": 9.369}, "magnetic_order": "antiferromagnetic", "vCPU_hours": 20, "longest_run": "Our DFT code, revPBE single point with band energies (112 atoms, 24 k-points, bands at 38 k-points, spin-polarised): 16 min on 16 vCPUs (Intel Xeon)", "notes_on_the_results": {"notes": ["Its relaxation moved far from the starting structure, so its bonding may differ from the real crystal's."]}}, {"method": "RPBE", "program": "our DFT code", "caution": "Some of these results are doubtful; see the notes after them.", "values": {"volume": 16.6, "a": 17.96, "b": 11.017, "c": 9.398}, "magnetic_order": "antiferromagnetic", "vCPU_hours": 18, "longest_run": "Our DFT code, RPBE single point with band energies (112 atoms, 24 k-points, bands at 38 k-points, spin-polarised): 9.7 min on 16 vCPUs (Intel Xeon)", "notes_on_the_results": {"notes": ["Its relaxation moved far from the starting structure, so its bonding may differ from the real crystal's."]}}], "GGAs with dispersion forces": [{"method": "PBE+D3", "program": "our DFT code", "values": {"volume": 14.47, "a": 16.687, "b": 10.689, "c": 9.085}, "magnetic_order": "antiferromagnetic", "vCPU_hours": 19, "longest_run": "Our DFT code, PBE+D3 single point with band energies (112 atoms, 24 k-points, bands at 40 k-points, spin-polarised): 8.0 min on 16 vCPUs (AMD EPYC)"}, {"method": "revPBE+D3", "program": "our DFT code", "values": {"volume": 14.49, "a": 16.663, "b": 10.717, "c": 9.087}, "magnetic_order": "antiferromagnetic", "vCPU_hours": 17, "longest_run": "Our DFT code, revPBE+D3 single point with band energies (112 atoms, 24 k-points, bands at 32 k-points, spin-polarised): 14 min on 16 vCPUs (AMD EPYC)"}], "meta-GGAs": [{"method": "LAK", "program": "VASP 6.6.1", "values": {"volume": 14.78, "a": 16.929, "b": 10.718, "c": 9.123}, "magnetic_order": "antiferromagnetic"}, {"method": "r²SCAN", "program": "our DFT code", "values": {"volume": 14.54, "a": 16.821, "b": 10.674, "c": 9.07}, "magnetic_order": "antiferromagnetic", "vCPU_hours": 19, "longest_run": "Our DFT code, r²SCAN single point with band energies (112 atoms, 24 k-points, bands at 40 k-points, spin-polarised): 10 min on 16 vCPUs (Intel Xeon)"}, {"method": "r²SCAN+D3", "program": "our DFT code", "values": {"volume": 14.22, "a": 16.612, "b": 10.626, "c": 9.021}, "magnetic_order": "antiferromagnetic", "vCPU_hours": 23, "longest_run": "Our DFT code, r²SCAN+D3 single point with band energies (112 atoms, 24 k-points, bands at 31 k-points, spin-polarised): 18 min on 16 vCPUs (Intel Xeon)"}, {"method": "r²SCAN+D4", "program": "our DFT code", "values": {"volume": 14.27, "a": 16.649, "b": 10.631, "c": 9.028}, "magnetic_order": "antiferromagnetic", "vCPU_hours": 20, "longest_run": "Our DFT code, r²SCAN+D4 single point with band energies (112 atoms, 24 k-points, bands at 31 k-points, spin-polarised): 16 min on 16 vCPUs (Intel Xeon)"}, {"method": "r²SCAN+rVV10", "program": "our DFT code", "values": {"volume": 14.14, "a": 16.56, "b": 10.617, "c": 9.01}, "magnetic_order": "antiferromagnetic", "vCPU_hours": 23, "longest_run": "Our DFT code, r²SCAN+rVV10 single point with band energies (112 atoms, 24 k-points, bands at 40 k-points, spin-polarised): 14 min on 16 vCPUs (Intel Xeon)"}, {"method": "SCAN", "program": "VASP 6.6.1", "values": {"volume": 14.34, "a": 16.695, "b": 10.635, "c": 9.047}, "magnetic_order": "antiferromagnetic"}], "functionals with a Hubbard U": [{"method": "PBE+U", "program": "our DFT code", "values": {"volume": 15.34, "a": 17.262, "b": 10.805, "c": 9.214}, "magnetic_order": "antiferromagnetic, undecided", "vCPU_hours": 19, "longest_run": "Our DFT code, PBE+U single point with band energies (112 atoms, 24 k-points, bands at 38 k-points, spin-polarised): 7.2 min on 16 vCPUs (AMD EPYC)"}, {"method": "r²SCAN+U", "program": "our DFT code", "values": {"volume": 14.56, "a": 16.825, "b": 10.676, "c": 9.076}, "magnetic_order": "antiferromagnetic, undecided", "vCPU_hours": 24, "longest_run": "Our DFT code, r²SCAN+U single point with band energies (112 atoms, 24 k-points, bands at 29 k-points, spin-polarised): 11 min on 16 vCPUs (AMD EPYC)"}], "hybrid functionals": [{"method": "B3LYP", "program": "our DFT code", "values": {"volume": 15.39, "a": 17.388, "b": 10.784, "c": 9.191}, "magnetic_order": "antiferromagnetic, undecided", "vCPU_hours": 109, "longest_run": "Our DFT code, B3LYP single point (112 atoms, 2 k-points, spin-polarised): 66 min on 32 vCPUs (AMD EPYC)"}, {"method": "HSE06", "program": "our DFT code", "values": {"volume": 14.83, "a": 17.089, "b": 10.682, "c": 9.097}, "magnetic_order": "antiferromagnetic, undecided", "vCPU_hours": 95, "longest_run": "Our DFT code, HSE06 single point (112 atoms, 2 k-points, spin-polarised): 52 min on 32 vCPUs (AMD EPYC)"}, {"method": "HSE06+D3", "program": "our DFT code", "values": {"volume": 14.0, "a": 16.54, "b": 10.564, "c": 8.972}, "magnetic_order": "antiferromagnetic, undecided", "vCPU_hours": 73, "longest_run": "Our DFT code, HSE06+D3 single point (112 atoms, 2 k-points, spin-polarised): 44 min on 32 vCPUs (AMD EPYC)"}, {"method": "HSEsol", "program": "our DFT code", "values": {"volume": 14.09, "a": 16.632, "b": 10.562, "c": 8.986}, "magnetic_order": "antiferromagnetic", "vCPU_hours": 402, "longest_run": "Our DFT code, HSEsol relaxation (112 atoms, 2 k-points, spin-polarised, 8 steps): 3.9 h on 32 vCPUs (Intel Xeon)"}, {"method": "PBE0", "program": "our DFT code", "values": {"volume": 14.8, "a": 17.069, "b": 10.679, "c": 9.094}, "magnetic_order": "antiferromagnetic, undecided", "vCPU_hours": 91, "longest_run": "Our DFT code, PBE0 single point (112 atoms, 2 k-points, spin-polarised): 59 min on 32 vCPUs (Intel Xeon)"}, {"method": "r²SCAN0", "program": "our DFT code", "values": {"volume": 14.35, "a": 16.799, "b": 10.61, "c": 9.02}, "magnetic_order": "antiferromagnetic, undecided", "vCPU_hours": 82, "longest_run": "Our DFT code, r²SCAN0 single point (112 atoms, 2 k-points, spin-polarised): 43 min on 32 vCPUs (Intel Xeon)"}, {"method": "r²SCANh", "program": "our DFT code", "values": {"volume": 14.46, "a": 16.817, "b": 10.647, "c": 9.048}, "magnetic_order": "antiferromagnetic", "vCPU_hours": 66, "longest_run": "Our DFT code, r²SCANh single point (112 atoms, 2 k-points, spin-polarised): 31 min on 32 vCPUs (AMD EPYC)"}]}, "without_a_value": [{"methods": ["AM05 in VASP", "BEEF-vdW in VASP", "vdW-DF2 in VASP", "rev-vdW-DF2 in VASP", "optB86b-vdW in VASP", "optB88-vdW in VASP", "vdW-DF-cx in VASP", "vdW-DF3-opt2 in VASP", "rVV10 in VASP", "PBEsol in VASP", "r²SCAN in VASP", "PBE in VASP", "revTPSS in VASP"], "why": "It gave no result. It was stopped before it finished."}, {"methods": ["r²SCAN in ABINIT"]}, {"methods": ["MS2 in VASP"], "why": "It gave no result. VASP ran short of memory."}, {"methods": ["r²SCAN-L in VASP"], "why": "Our set-up doesn't run it."}, {"methods": ["OFR2 in VASP"], "why": "Our set-up doesn't run it."}]}